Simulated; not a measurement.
{"formula": "PdCuAs", "space_group": "I4mm", "property": "orbital make-up of the electronic states", "method": {"name": "r²SCAN, with Löwdin's projections of the states", "program": "our DFT code", "known_error": "In our tests on 61 crystals, our DFT code and VASP agreed within 0.05 eV on a centre and 1 point on a share nine times in ten, but another choice of orbitals often changes a share by 10 to 60% of itself, and typically moves a centre by 0.1 eV, or by 0.3 for an early metal's d and 0.7 for a metal's p."}, "notes": ["Our DFT code projects the states on free atoms' orbitals, made orthogonal by Löwdin's method, and our own script averages over energy, so counts and shares are approximate.", "A shell's centre is the mean energy of the middle 80% of its filled states, over all its element's atoms, and its marks are the means around their 10% and 90% points. Its count includes its share of the bonds, so a formally empty shell has one too.", "Energies are from the Fermi level, and states are counted down to −12 eV, or −17 for As 4s and As 4p. A shell may have gaps between its marks, so its centre is a mean and needn't be a level. Weight in a distant band can pull a mark far out, and the centre too.", "Densities of states are of both spins, and are converged to about 5%, except beside narrow peaks and in dips. Those at the Fermi level are averaged over about 0.1 eV, so beside a steep edge they take in its tail.", "The rest of the states lies in shells that aren't named, such as most elements' outer s, or in no orbital, as between the atoms. Most metals' empty p shells aren't projected on, so their neighbours' counts and shares take in part of that weight."], "values": {"filled_shells": {"Pd 4d": {"electrons_per_atom": 9.3, "centre_eV": -3.42, "lower_mark_eV": -5.5, "upper_mark_eV": -1.7}, "Cu 3d": {"electrons_per_atom": 9.7, "centre_eV": -2.9, "lower_mark_eV": -4.4, "upper_mark_eV": -1.9}, "As 4s": {"electrons_per_atom": 1.8, "centre_eV": -11.23, "lower_mark_eV": -13.1, "upper_mark_eV": -2.5}, "As 4p": {"electrons_per_atom": 3.6, "centre_eV": -4.43, "lower_mark_eV": -6.8, "upper_mark_eV": -0.8}}, "states_at_the_fermi_level_per_eV_per_atom": 0.38, "mean_states_per_eV_per_atom_in_ranges_from_the_fermi_level": {"−1.5 to 0 eV": 0.4, "−0.3 to 0 eV": 0.38, "0 to 0.3 eV": 0.37, "0 to 1.5 eV": 0.36}, "shares_at_the_fermi_level_percent": {"As 4p": 44, "Pd 4d": 25, "Cu 3d": 10, "As 4s": 6, "the rest": 15}, "states_at_the_fermi_level_per_eV_per_atom_of_its_element": {"Pd 4d": 0.28, "Cu 3d": 0.12, "As 4s": 0.067, "As 4p": 0.5}}, "structure": {"cell": {"a": 3.372, "c": 7.711}, "sites": [["Pd", "2a", 0, 0, 0], ["Cu", "2a", 0, 0, 0.3385], ["As", "2a", 0, 0, 0.6587]], "relaxed_in": "r²SCAN", "starting_structure": "a calculated one from the Alexandria database"}, "ground_state": {"method": "r²SCAN", "program": "our DFT code", "energy_above_hull_meV_per_atom": 131, "magnetic_order": "none"}, "notes_on_the_results": {"notes": ["Within 1.5 eV of the Fermi level the density of states, per eV and atom and averaged over about 0.1 eV, is highest (0.54) at the lower end of that range. Within 1.5 eV of the Fermi level it is lowest (0.32) at +1.25 eV."]}, "run_times": {"this_property": ["Our DFT code, r²SCAN single point with density of states (3 atoms, 12×12×12 k-mesh, 21×21×21 k-mesh for the density of states): 24 s on 4 vCPUs (AMD EPYC)."]}}